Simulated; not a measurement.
{"formula": "CsCrV2O7", "space_group": "P2/c", "property": "lattice thermal conductivity", "of": {"temperature_K": 300}, "method": {"name": "the phonons' Boltzmann equation with three-phonon, four-phonon and isotope scattering but none by spins, and wave-like tunnelling between branches, on forces from r²SCAN+U", "program": "The DFT code, phono3py 4.13 and FourPhonon 1.3, with our own scripts for the force constants", "known_error": "In our test of r²SCAN near 300 K on 44 crystals that are bonded in three dimensions, it lay typically 13% above single crystals' measured values and 50% above polycrystals', and one in ten was off by a factor of 2. None of those was a metal or a magnet, or held hydrogen."}, "notes": ["The crystal is taken as perfectly ordered, and any mixing of its elements on one kind of site, as in a solid solution, would usually lower the conductivity, and greatly if their masses differ widely.", "The conductivity is a mean over directions, for the perfect lattice as it is at 0 K, whether or not that survives to this temperature.", "The force constants were fitted to the forces in 70 randomly displaced supercells, with Born charges found by perturbation theory with PBEsol+U, on the crystal as relaxed in that, with a U of 2.8 eV on Cr and 2.4 eV on V.", "The forces are those of the ferromagnetic state that was calculated, at 0 K. Heat that the spins carry is left out, and so is their scattering of phonons. That scattering would lower the lattice's part, above all where the spins are disordered. In our test at 300 K, MnF₂, MnO and MnTe, and NiO and Fe₂O₃ with a U, came out at 0.7 to 1.4 times their measured conductivities, but Cr₂O₃ at 3.4 times.", "The strongest bonds set the cubic forces' share, which says little of a loosely held atom.", "The carriers' medians are weighted by the heat that each mode carries, and that of the free path needn't be the product of the other two. These medians follow whichever modes still carry the heat, so more scattering can raise them.", "The carriers' speed along a direction is only its part that way, and the figures that name no direction are of the mean.", "Branches are counted from the lowest at each wavevector.", "The phonons' mesh has 315 wavevectors, and a listed mode's share of the heat is that of all its equivalent wavevectors together. The modes nearest Γ also stand for the longer waves that the mesh misses, so their shares, and those of the lowest frequencies, depend on the mesh.", "Tunnelling between branches is in the conductivity, and is left out of the shares of the heat and of the medians.", "An element's sites are numbered in the order in which the structure lists them.", "The heat capacity and the diffusivity too are the vibrations' alone.", "Wavevectors q are in the reciprocal axes of the conventional cell.", "The remaining notes are on the crystal's structure and ground state.", "In our tests on oxides, the gap in r²SCAN with a U missed measured ones by 0.5 eV on average, and was about as often too wide as too narrow.", "r²SCAN+U can choose the wrong magnetic order, or give one to a crystal that really has none."], "caution": "The crystal's structure or ground state is in some doubt; see the notes after the results.", "values": {"conductivity_W_per_m_K": 3.7, "conductivity_by_axis_W_per_m_K": {"a": 1.5, "b": 4.2, "c": 5.5}, "principal_conductivities_W_per_m_K": [1.4, 4.2, 5.5], "isotopically_pure_conductivity_W_per_m_K": 3.7, "conductivity_in_100_nm_grains_W_per_m_K": 2.8, "conductivity_by_axis_within_one_100_nm_grain_W_per_m_K": {"a": 1.0, "b": 3.3, "c": 4.4}, "frequency_below_which_heat_is_carried_in_100_nm_grains_cm-1": {"50%": 88, "90%": 330}, "percent_of_heat_by_the_lowest_three_branches_in_100_nm_grains": 31, "lattice_thermal_diffusivity_mm2_per_s": 1.6, "isochoric_heat_capacity_MJ_per_m3_K": 2.29, "heat_carriers": {"median_free_path_nm": 14, "median_speed_km_per_s": 2.2, "median_lifetime_ps": 8.2, "percent_of_heat_capacity_that_carries_half_the_heat": 2.0}, "heat_carriers_along_the_best_direction": {"median_speed_km_per_s": 1.8, "median_lifetime_ps": 6.1, "percent_of_heat_capacity_that_carries_half_the_heat": 1.8}, "heat_carriers_along_the_worst_direction": {"median_speed_km_per_s": 1.5, "median_lifetime_ps": 22, "percent_of_heat_capacity_that_carries_half_the_heat": 0.14}, "frequency_below_which_heat_is_carried_cm-1": {"50%": 67, "90%": 295}, "percent_of_heat_by_frequency_cm-1": {"0 to 50": 41, "50 to 100": 25, "100 to 150": 15, "150 to 200": 4, "200 to 250": 3, "250 to 300": 3, "300 to 350": 3, "350 to 400": 2, "over 400": 5}, "percent_of_heat_by_branch": {"1": 16, "2": 15, "3": 12, "4": 5, "5": 4, "6": 5, "7 to 66": 41}, "modes_that_carry_the_most_heat": [{"branch": 3, "at": "q = (0, 1/9, 0)", "equivalent_wavevectors": 2, "frequency_cm-1": 45, "speed_km_per_s": 5.0, "lifetime_ps": 31, "percent_of_heat": 3.9}, {"branch": 2, "at": "q = (0, 0, 1/7)", "equivalent_wavevectors": 2, "frequency_cm-1": 25, "speed_km_per_s": 3.4, "lifetime_ps": 57, "percent_of_heat": 3.0}, {"branch": 3, "at": "q = (1/5, 0, 0)", "equivalent_wavevectors": 2, "frequency_cm-1": 28, "speed_km_per_s": 3.5, "lifetime_ps": 43, "percent_of_heat": 2.7}, {"branch": 3, "at": "q = (0, 0, 1/7)", "equivalent_wavevectors": 2, "frequency_cm-1": 44, "speed_km_per_s": 4.6, "lifetime_ps": 23, "percent_of_heat": 2.2}, {"branch": 2, "at": "q = (0, 1/9, 1/7)", "equivalent_wavevectors": 4, "frequency_cm-1": 39, "speed_km_per_s": 3.0, "lifetime_ps": 28, "percent_of_heat": 2.1}, {"branch": 2, "at": "q = (1/5, 1/9, 0)", "equivalent_wavevectors": 4, "frequency_cm-1": 32, "speed_km_per_s": 3.1, "lifetime_ps": 23, "percent_of_heat": 1.9}, {"branch": 2, "at": "q = (0, 1/9, 0)", "equivalent_wavevectors": 2, "frequency_cm-1": 29, "speed_km_per_s": 3.3, "lifetime_ps": 33, "percent_of_heat": 1.9}, {"branch": 1, "at": "q = (1/5, 1/9, 0)", "equivalent_wavevectors": 4, "frequency_cm-1": 25, "speed_km_per_s": 2.1, "lifetime_ps": 41, "percent_of_heat": 1.6}], "heat_capacity_weighted_anharmonic_linewidth_percent_of_frequency": 1.6, "cubic_forces_at_classical_thermal_displacements_percent_of_harmonic": 14, "four_phonon_percent_of_heat_carrying_phonons_scattering": 7, "tunnelling_percent_of_conductivity": 8}, "structure": {"cell": {"a": 8.85, "b": 4.892, "c": 6.888, "beta": 100.51}, "sites": [["Cs", "2e", 0, 0.3826, 0.25], ["Cr", "2b", 0.5, 0.5, 0], ["V", "4g", 0.3402, 0.0044, 0.1257], ["O", "2f", 0.5, 0.7145, 0.25], ["O", "4g", 0.172, 0.1192, 0.6258], ["O", "4g", 0.3083, 0.3208, 0.0244], ["O", "4g", 0.3951, 0.1588, 0.3897]], "relaxed_in": "r²SCAN+U (U = 1 eV on Cr and 1 eV on V)", "starting_structure": "a calculated one from the Materials Project"}, "ground_state": {"method": "r²SCAN+U", "program": "dft", "energy_above_hull_meV_per_atom": 14, "magnetic_order": "ferromagnetic", "kind_of_order_is_decided_in_this_method": false}, "notes_on_the_results": {"notes": ["The direction of the lowest principal value lies along the normal to b and c.", "The conductivity would be 9% higher without four-phonon scattering, and 2% lower in the relaxation-time approximation.", "Our own correction for the longest sound waves, which phono3py's mesh samples poorly, gives 11% of the conductivity.", "The grains' walls are taken to scatter every phonon. The conductivity in grains includes 0.30 W/(m K) of tunnelling, which was calculated again with the walls' scattering added to the modes' widths. The values by axis within one grain include tunnelling.", "Tunnelling isn't calculated again for the mean values without four-phonon scattering and with one isotope of each element, but is held at 0.30 W/(m K).", "By the fitted force constants, the lowest optical mode at Γ is 51 cm⁻¹, moving the atoms mostly along a, with 98% of its kinetic energy on Cs; and the lowest mode of the waves that double the cell, at q = (1/2, 0, 0), is 35 cm⁻¹, moving the atoms mostly along c, with 38% of its kinetic energy on O (12% on O3 and 11% on O4), 34% on V and 19% on Cr. Under 40 cm⁻¹ the fit can be off by tens of cm⁻¹, and can hide a weak instability. A mode can be low because its atoms are heavy, so these shares needn't show which atom is held most loosely.", "A separate calculation of its harmonic spectrum, by frozen waves, found no imaginary mode at its own wavevectors.", "The remaining notes are on the crystal's structure and ground state.", "The magnetic order is undecided, since the lowest states are too close to rank with confidence."]}, "run_times": {"this_property": ["Drawing of randomly displaced supercells: 4 s on 4 vCPUs (AMD EPYC).", "r²SCAN+U single point, 74 runs (spin-polarised): from 21 s (88 atoms, 4 k-points) to 1.8 min (110 atoms, 12 k-points) on 16 vCPUs (AMD EPYC), summing to 57 min.", "PBEsol+U single point (22 atoms, 36 k-points, spin-polarised): 14 s on 4 vCPUs (AMD EPYC).", "PBEsol+U single point (22 atoms, 144 k-points, spin-polarised): 15 s on 16 vCPUs (AMD EPYC).", "PBEsol+U relaxation (22 atoms, 36 k-points, spin-polarised, 7 steps): 15 s on 16 vCPUs (AMD EPYC).", "PBEsol+U single point with band energies, 2 runs (22 atoms, 144 k-points, spin-polarised): 20 s (bands at 62 k-points) and 32 s (bands at 95 k-points) on 16 vCPUs (AMD EPYC).", "PBEsol+U DFPT permittivity and Born charges with their ground state (22 atoms, 48 k-points, further k-points of its own for the field's response, spin-polarised): 60 s on 16 vCPUs (AMD EPYC).", "phono3py and FourPhonon, phonon Boltzmann transport with three-phonon scattering and randomly sampled four-phonon processes, after a fit of force constants to given forces (22 atoms, 315 three-phonon q-points): 7.4 min on 16 vCPUs (AMD EPYC).", "Together these used 18 vCPU-hours."]}}